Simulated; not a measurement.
{"formula": "KCdBr2F", "space_group": "P2_1/m", "property": "spin–orbit splittings at the band edges", "method": {"name": "r²SCAN with spin–orbit coupling", "program": "dft", "known_error": "In our tests on 11 semiconductors with no atom heavier than tellurium, r²SCAN's split-off energies were typically 5% under the measured ones (in Carrier and Wei, arXiv:cond-mat/0403409), while its gaps are usually too narrow, and its spin splittings have had only one test against measurement (Sakano et al., arXiv:1205.3005)."}, "notes": ["The bands, and so the gap, were made self-consistent with spin–orbit coupling, with no atom moved.", "The crystal has an inversion, which with time reversal keeps every level twofold, so no band's spins are split.", "Coordinates of k are in the reciprocal axes of the conventional cell.", "The remaining notes are on the crystal's structure and ground state.", "The gap of a halide in r²SCAN+rVV10 is typically 25 to 35% too narrow, by our tests."], "values": {"r²SCAN_gap_without_the_coupling_eV": 3.86, "r²SCAN_gap_with_the_coupling_eV": 3.8, "valence_top_at": "zone-boundary point k = (0.5, 0, 0)", "conduction_bottom_at": "Γ", "valence_spin_splitting_meV": 0, "valence_spin_splitting_coefficient_α_eV_Å": 0, "conduction_spin_splitting_meV": 0, "conduction_spin_splitting_coefficient_α_eV_Å": 0}, "structure": {"cell": {"a": 7.425, "b": 4.106, "c": 9.752, "beta": 113.71}, "sites": [["K", "2e", 0.24, 0.25, 0.1097], ["Cd", "2e", 0.0517, 0.25, 0.6847], ["Br", "2e", 0.2154, 0.25, 0.4756], ["Br", "2e", 0.7026, 0.25, 0.1545], ["F", "2e", 0.9284, 0.25, 0.85]], "relaxed_in": "r²SCAN+rVV10", "starting_structure": "a calculated one from the Alexandria database"}, "ground_state": {"method": "r²SCAN+rVV10", "program": "dft", "energy_above_hull_meV_per_atom": 34, "magnetic_order": "none"}, "notes_on_the_results": {"notes": ["Without the coupling, neither edge is a threefold level that lies clear of the other bands, so no split-off energy is given."]}, "run_times": {"this_property": ["r²SCAN single point, 2 runs (10 atoms): 7 s (36 k-points) and 17 s (140 k-points) on 4 vCPUs (Intel Xeon).", "r²SCAN single point with band energies (10 atoms, 36 k-points, bands at 97 k-points): 11 s on 16 vCPUs (AMD EPYC).", "r²SCAN single point with band energies (10 atoms, 36 k-points, bands at 21 k-points): 5 s on 4 vCPUs (AMD EPYC).", "r²SCAN+SOC single point with band energies (10 atoms, 36 k-points, with a search for the band edges over many further k-points): 9 s on 16 vCPUs (AMD EPYC).", "Together these used 7.3 vCPU-minutes."]}}